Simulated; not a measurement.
{"formula": "Ta4NiP", "space_group": "P4/mcc", "property": "plasma frequency and Fermi velocity", "method": {"name": "r²SCAN", "program": "The DFT code and BoltzTraP2 26.3.1", "known_error": "In our tests on 28 metals, its plasma frequencies missed the measured ones by 13% in the median and were mostly too high, most of all in the magnets Fe and FeSn, at 1.7 and 2.6 times the measured."}, "notes": ["BoltzTraP2 interpolated the bands from 294 irreducible k-points. The sums over the Fermi surface are at 300 K, without spin–orbit coupling. The plasma frequency is Drude's, unscreened. All electrons are taken to have one mean free path λ, which isn't calculated. Correlations that make electrons heavier are left out.", "The remaining notes are on the crystal's structure and ground state.", "A real form can lie above another if it is made at high pressure or temperature. DFT can also misrank two forms, as r²SCAN puts rutile above anatase, and hcp Co above bcc."], "caution": "The crystal's structure or ground state is in some doubt; see the notes after the results.", "structure": {"cell": {"a": 6.13, "c": 4.923}, "sites": [["Ta", "8m", 0.1612, 0.3365, 0], ["Ni", "2a", 0, 0, 0.25], ["P", "2c", 0.5, 0.5, 0.25]], "relaxed_in": "r²SCAN", "starting_structure": "a calculated one from the Materials Project"}, "values": {"plasma_frequency_eV": 3.15, "rms_fermi_velocity_1e5_m_per_s": 3.02, "resistivity_times_mean_free_path_1e-16_ohm_m2": 15.9, "lowest_plasma_frequency_eV": 2.62, "highest_plasma_frequency_eV": 4.0, "resistivity_times_mean_free_path_along_best_axis_1e-16_ohm_m2": 10.0, "resistivity_times_mean_free_path_along_worst_axis_1e-16_ohm_m2": 22.6}, "ground_state": {"method": "r²SCAN", "program": "dft", "energy_above_hull_meV_per_atom": 129, "magnetic_order": "none"}, "notes_on_the_results": {"notes": ["The plasma frequency is 2.62 eV in the ab plane and 4.00 along c, with a root mean square of 3.15.", "The resistivity times λ is 22.6 × 10⁻¹⁶ Ω m² in the ab plane and 10.0 along c, with a harmonic mean of 15.9.", "The remaining notes are on the crystal's structure and ground state.", "The crystal lies 129 meV per atom above another structure of this formula, one from our own calculations in space group P4/nbm."]}, "run_times": {"this_property": ["r²SCAN single point with band energies (12 atoms, 250 k-points, bands at 54 k-points): 11 s on 4 vCPUs (AMD EPYC).", "r²SCAN single point with band energies, 4 runs (12 atoms, 250 k-points): from 9 s (bands at 120 k-points) to 13 s (bands at 320 k-points) on 16 vCPUs (AMD EPYC), summing to 44 s.", "BoltzTraP2, band interpolation and Boltzmann transport, 3 runs (12 atoms, 7 bands): from 3 s (54 irreducible k-points) to 4 s (120 irreducible k-points) on 4 vCPUs (AMD EPYC), summing to 10 s.", "Together these used 13 vCPU-minutes."]}}